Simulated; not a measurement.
{"formula": "Cs3NaTh2Te6", "space_group": "C2/m", "property": "electric field gradients and quadrupole couplings", "method": {"name": "r²SCAN+rVV10", "program": "dft", "known_error": "In our tests on 74 crystals, 83 quadrupole couplings of various elements lay typically 10% from the measured ones, and within 25% four times in five, though small ones can be far off."}, "notes": ["The gradients are for atoms at rest. Vzz is the tensor's principal value of largest size. A coupling is the size of eQVzz/h, for the isotope's tabulated quadrupole moment Q (Stone, IAEA, INDC(NDS)-0833, 2021). A site's number counts its element's sites in the structure's order.", "Spin–orbit coupling is left out, which can move the gradients at and beside Th and Te. In our tests it moved some heavy elements' by next to nothing, and Bi's in Bi₂Se₃ by over half.", "We haven't compared a gradient at Th with measurement, so the known error doesn't cover it.", "The remaining notes are on the crystal's structure and ground state.", "The gap in r²SCAN+rVV10 is typically 20 to 30% too narrow, by our tests."], "caution": "Some of these results are doubtful; see the notes after them.", "values": {"sites": {"Cs1": {"Vzz_1e21_V_per_m2": -11.5, "asymmetry": 0.75, "isotope": "133Cs", "quadrupole_coupling_size_MHz": 0.951, "highest_NQR_line_MHz": 0.192}, "Cs2": {"Vzz_1e21_V_per_m2": -8.33, "asymmetry": 0.5, "isotope": "133Cs", "quadrupole_coupling_size_MHz": 0.691, "highest_NQR_line_MHz": 0.144}, "Na": {"Vzz_1e21_V_per_m2": 0.6, "asymmetry": 0.07, "Vzz_axis": "at 86° to its shortest bond (to Te)", "isotope": "23Na", "quadrupole_coupling_size_MHz": 1.51, "highest_NQR_line_MHz": 0.758}, "Th": {"Vzz_1e21_V_per_m2": 8.58, "asymmetry": 0.9, "isotope": "229Th", "quadrupole_coupling_size_MHz": 645, "highest_NQR_line_MHz": 174}, "Te1": {"Vzz_1e21_V_per_m2": -3.04, "asymmetry": 0.59}, "Te2": {"Vzz_1e21_V_per_m2": 1.8, "asymmetry": 0.79}, "Te3": {"Vzz_1e21_V_per_m2": -5.36, "asymmetry": 0.95}}}, "structure": {"cell": {"a": 22.308, "b": 4.659, "c": 10.319, "beta": 110.8}, "sites": [["Cs", "2a", 0, 0, 0], ["Cs", "4i", 0.3443, 0, 0.6754], ["Na", "2c", 0, 0, 0.5], ["Th", "4i", 0.3378, 0, 0.1784], ["Te", "4i", 0.1672, 0, 0.6229], ["Te", "4i", 0.1807, 0, 0.0475], ["Te", "4i", 0.48, 0, 0.2665]], "relaxed_in": "r²SCAN+rVV10", "starting_structure": "a calculated one from the Alexandria database"}, "ground_state": {"method": "r²SCAN+rVV10", "program": "dft", "energy_above_hull_meV_per_atom": 15, "magnetic_order": "none"}, "notes_on_the_results": {"notes": ["Where the asymmetry is near 1, Vzz's sign and axis say little."]}, "run_times": {"this_property": ["r²SCAN+rVV10 single point with electric field gradients (12 atoms, 80 k-points): 13 s on 16 vCPUs (Intel Xeon)."]}}